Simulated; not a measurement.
{"formula": "Sr2InRh3O8", "space_group": "R3m", "property": "electric field gradients and quadrupole couplings", "method": {"name": "r²SCAN", "program": "dft", "known_error": "In our tests on 74 crystals, 83 quadrupole couplings of various elements lay typically 10% from the measured ones, and within 25% four times in five, though small ones can be far off."}, "notes": ["The gradients are for atoms at rest. Vzz is the tensor's principal value of largest size. A coupling is the size of eQVzz/h, for the isotope's tabulated quadrupole moment Q (Stone, IAEA, INDC(NDS)-0833, 2021). A site's number counts its element's sites in the structure's order.", "Spin–orbit coupling is left out, which can move the gradients at and beside In. In our tests it moved some heavy elements' by next to nothing, and Bi's in Bi₂Se₃ by over half.", "The remaining notes are on the crystal's structure and ground state.", "The gap of an oxide of Zn, Cd, In or tetravalent Sn in r²SCAN is often half the real one."], "caution": "Some of these results are doubtful; see the notes after them.", "values": {"sites": {"Sr1": {"Vzz_1e21_V_per_m2": -12.7, "asymmetry": 0.0, "isotope": "87Sr", "quadrupole_coupling_size_MHz": 93.3, "highest_NQR_line_MHz": 15.6}, "Sr2": {"Vzz_1e21_V_per_m2": -19.9, "asymmetry": 0.0, "isotope": "87Sr", "quadrupole_coupling_size_MHz": 147, "highest_NQR_line_MHz": 24.5}, "In": {"Vzz_1e21_V_per_m2": 13.7, "asymmetry": 0.0, "Vzz_axis": "along c", "isotope": "115In", "quadrupole_coupling_size_MHz": 257, "highest_NQR_line_MHz": 42.8}, "Rh": {"Vzz_1e21_V_per_m2": -3.84, "asymmetry": 0.6}, "O1": {"Vzz_1e21_V_per_m2": -7.32, "asymmetry": 0.0, "isotope": "17O", "quadrupole_coupling_size_MHz": 4.53, "highest_NQR_line_MHz": 1.36}, "O2": {"Vzz_1e21_V_per_m2": -6.06, "asymmetry": 0.0, "isotope": "17O", "quadrupole_coupling_size_MHz": 3.75, "highest_NQR_line_MHz": 1.13}, "O3": {"Vzz_1e21_V_per_m2": 4.69, "asymmetry": 0.92, "isotope": "17O", "quadrupole_coupling_size_MHz": 2.9, "highest_NQR_line_MHz": 0.777}, "O4": {"Vzz_1e21_V_per_m2": -5.09, "asymmetry": 0.45, "isotope": "17O", "quadrupole_coupling_size_MHz": 3.15, "highest_NQR_line_MHz": 0.911}}}, "structure": {"cell": {"a": 6.311, "c": 17.296}, "sites": [["Sr", "3a", 0, 0, 0], ["Sr", "3a", 0, 0, 0.3423], ["In", "3a", 0, 0, 0.5177], ["Rh", "9b", 0.1642, 0.8358, 0.8264], ["O", "3a", 0, 0, 0.2114], ["O", "3a", 0, 0, 0.7716], ["O", "9b", 0.1663, 0.8337, 0.1006], ["O", "9b", 0.1799, 0.8201, 0.559]], "relaxed_in": "r²SCAN", "starting_structure": "a calculated one from the Alexandria database"}, "ground_state": {"method": "r²SCAN", "program": "dft", "energy_above_hull_meV_per_atom": 92, "magnetic_order": "none"}, "notes_on_the_results": {"notes": ["By Löwdin's projections, In's p orbital along the axis of Vzz holds 0.36 electrons, and the two across it 0.41 each on average. These counts move charge from anions to cations, so they compare only between sites with like neighbours, and to about 0.03 electron. In our tests an imbalance of under 0.2 electron followed the gradient poorly.", "Where the asymmetry is near 1, Vzz's sign and axis say little."]}, "run_times": {"this_property": ["r²SCAN single point with electric field gradients (14 atoms, 6×6×6 k-mesh): 20 s on 4 vCPUs (AMD EPYC).", "r²SCAN single point (14 atoms, 6×6×6 k-mesh): 22 s on 4 vCPUs (AMD EPYC).", "Together these used 2.8 vCPU-minutes."]}}